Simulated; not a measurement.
{"material": "P6₂22 NbSi₂(0001) on Fm-3m ErSb(100)", "family": "joints between two conductors", "design": {"substrate": "ErSb", "film": "NbSi2", "fit": 1}, "method": "One abrupt interface between two stoichiometric slabs in vacuum, at 0 K, with the film strained to the substrate. Indices are on the axes of each space group's standard setting. Each crystal was relaxed beforehand in r²SCAN+rVV10 in VASP. The learned potential PET-MAD ranked its faces and endings, and with D3 chose the arrangement, and but for magnetic metals and some other magnets set the film's thinning and inner displacements and each slab's far face, which DFT holds as they are. r²SCAN+rVV10 in our DFT code (PAW, 480 eV, dipole correction) relaxed up to 6 Å on each side of the interface, and the same atoms of each slab alone, for up to three pairs of endings. The values are those of the pair with the highest work of separation less the cost of its two cuts, which is the potential's less what the bare slabs gain in DFT.", "check_against_measurements": {"summary": "The works were compared with published values for 30 pairs. The 6 pairs of solid elements, whose values rest on estimated surface energies, were 0.27 J/m² off (root mean square), but the 24 of a metal on a carbide, nitride or boride, mostly measured as liquid drops and then raised by 28% (the median by which the solid metals' calculated surface energies exceed their liquids' measured surface tensions), were 1.3 J/m² too high on average, and their differences hardly beat predicting none (1.15 against 1.26 J/m²). The work functions of 41 faces, nearly all of elements, were 0.31 eV off, and 0.11 eV too low on average. Works between other compounds, and the distance, are unchecked. About a fifth of the library was added after this comparison: most of its magnets, ordered alloys and semimetals, every crystal of over 24 atoms, and those with Pr, Nd or a noble gas.", "properties": {"work of separation": {"bar": "missed, with an error in a change of 1.18 J/m², against a bar of 0.45 and 1.44 for predicting no change", "least_change_taken_as_resolved": "1.45 J/m²"}, "contact potential": {"bar": "missed, with an error in a change of 0.41 eV, against a bar of 0.30 and 0.82 for predicting no change", "least_change_taken_as_resolved": "0.45 eV"}}}, "known_limit": "Where our DFT code holds a lanthanide's 4f shell in the core, it uses pslibrary's PAW files with an added f projector. That projector was set by agreement with VASP, so a repeat in VASP isn't wholly independent.", "warnings": ["The 4f electrons of Er are held in the core, as for a trivalent atom, by pslibrary's PAW files with an added f projector that was set by agreement with VASP.", "Nothing tests how far the two crystals would react in time, or whether this interface could be grown. Other faces, endings or oxygen contents can give very different values."], "caution": "Some of these results are doubtful; see the notes after them.", "substrate": {"formula": "ErSb", "space_group": "Fm-3m", "lattice_lengths_A": [6.12, 6.12, 6.12], "face": "(100)", "cells_in_the_ending": 1, "outer_planes_before_relaxing": "ErSb, ErSb at 3.1 Å", "on_the_relaxed_bare_face": "each element's outermost atom lies at a depth of 0.0 Å for Sb and 0.3 Å for Er", "bare_work_function_eV": 4.13}, "film": {"formula": "NbSi2", "space_group": "P6_222", "lattice_lengths_A": [4.785, 4.785, 6.576], "face": "(0001)", "cells_in_the_ending": 1, "outer_planes_before_relaxing": "NbSi₂, NbSi₂ at 2.2 Å", "on_the_relaxed_bare_face": "each element's outermost atom lies at a depth of 0.0 Å for Si and 0.1 Å for Nb", "note": "The lattice lengths are the unstrained crystal's, and the bare levels the strained film's.", "bare_work_function_eV": 4.18}, "fit": "7 cells of NbSi₂(0001) on 8 of ErSb(100), with [1-100] along [011], in 149.8 Å² and 190 atoms; the film is strained by +4.4% and +3.4% in the plane and −1.5% along its normal", "values": {"work_of_separation_J_per_m2": 2.05, "shortest_distance_across_A": 2.75, "contact_potential_eV": 0.05}, "standard_errors": {}, "definitions": {"work_of_separation_J_per_m2": "The energy to part the interface into two relaxed slabs, with the film still strained.", "shortest_distance_across_A": "The shortest distance between an atom of the substrate and one of the film.", "contact_potential_eV": "The film's work function less the substrate's, on the bare faces that join."}, "search": ["the learned potential PET-MAD, with D3's dispersion, relaxed 32 placings, and has a work of separation of 2.29 J/m² for this one", "ErSb ends, before relaxing and in one cell of its face, in ErSb, ErSb at 3.1 Å", "NbSi₂ ends, before relaxing and in one cell of its face, in NbSi₂, NbSi₂ at 2.2 Å", "NbSi₂ is chiral, and the search may have laid it in either hand", "the potential has no spin, and was given Y in place of Er"], "other_endings": [], "bonding": "shortest distance across 2.75 Å (Si–Er, the film's atom first); contacts within 1.17 times their covalent radii and 0.7 Å of both atoms' shortest: Si–Er 9.3 per nm² at 2.75–3.25 Å, Nb–Sb 5.3 per nm² at 2.81–3.16 Å, Si–Sb 2.7 per nm² at 2.85–2.87 Å, Nb–Er 2.7 per nm² at 3.42–3.48 Å", "structure": {"cell_A": [[-8.654, 0.0, 0.0], [-4.327, -17.309, 0.0], [0.0, 0.0, 35.84]], "symbols": "Er Sb Er Sb Er Sb Er Sb Er Sb Er Sb Er Sb Er Sb Er Sb Er Sb Er Sb Er Sb Er Sb Er Sb Er Sb Er Sb Er Sb Er Sb Er Sb Er Sb Er Sb Er Sb Er Sb Er Sb Er Sb Er Sb Er Sb Er Sb Er Sb Er Sb Er Sb Er Sb Nb Si Si Nb Si Si Nb Si Si Nb Si Si Nb Si Si Nb Si Si Nb Si Si Nb Si Si Nb Si Si Nb Si Si Nb Si Si Nb Si Si Nb Si Si Nb Si Si Nb Si Si Nb Si Si Nb Si Si Nb Si Si Nb Si Si Nb Si Si Nb Si Si Nb Si Si Nb Si Si Nb Si Si Nb Si Si Nb Si Si Nb Si Si Nb Si Si Nb Si Si Nb Si Si Nb Si Si Nb Si Si Nb Si Si Nb Si Si Nb Si Si Nb Si Si Nb Si Si Nb Si Si Nb Si Si Nb Si Si Nb Si Si Nb Si Si", "substrate_atoms": 64, "positions_from_the_learned_potential_A": [[-6.5, -10.81, 6.82], [-8.66, -12.97, 6.55], [-8.66, -12.98, 9.73], [-6.49, -10.81, 9.82], [-6.49, -10.82, 12.81], [-8.67, -12.97, 12.84], [-8.66, -12.88, 15.94], [-6.49, -10.85, 15.75], [-6.5, -6.48, 6.82], [-8.66, -8.65, 6.55], [-8.66, -8.65, 9.73], [-6.49, -6.48, 9.82], [-6.49, -6.48, 12.81], [-8.65, -8.65, 12.82], [-8.51, -8.66, 15.92], [-6.49, -6.46, 15.75], [-6.5, -2.15, 6.82], [-8.66, -4.32, 6.55], [-8.66, -4.32, 9.73], [-6.49, -2.16, 9.82], [-6.49, -2.16, 12.9], [-8.67, -4.34, 12.84], [-8.66, -4.43, 15.95], [-6.49, -2.19, 15.92], [-10.82, -10.81, 6.82], [-4.33, -12.97, 6.55], [-4.33, -12.98, 9.73], [-10.82, -10.81, 9.82], [-10.82, -10.79, 12.91], [-4.31, -12.97, 12.84], [-4.31, -12.88, 15.95], [-10.81, -10.65, 16.13], [-2.17, -6.48, 6.82], [-4.33, -8.65, 6.55], [-4.33, -8.65, 9.73], [-2.17, -6.48, 9.82], [-2.16, -6.51, 12.91], [-4.33, -8.65, 12.82], [-4.46, -8.65, 15.92], [-2.16, -6.66, 16.14], [-2.17, -2.15, 6.82], [-4.33, -4.32, 6.55], [-4.33, -4.32, 9.73], [-2.17, -2.16, 9.82], [-2.16, -2.18, 12.94], [-4.31, -4.34, 12.84], [-4.31, -4.43, 15.94], [-2.16, -2.24, 16.08], [-6.5, -15.14, 6.82], [-8.66, -17.3, 6.55], [-8.66, -17.3, 9.73], [-6.49, -15.14, 9.82], [-6.49, -15.15, 12.9], [-8.65, -17.31, 12.85], [-4.32, -0.01, 15.94], [-6.49, -15.13, 15.93], [-10.82, -15.14, 6.82], [-4.33, -17.3, 6.55], [-4.33, -17.3, 9.73], [-10.82, -15.14, 9.82], [-10.82, -15.13, 12.94], [-4.33, -17.31, 12.85], [-8.65, -0.01, 15.96], [-10.82, -15.07, 16.07], [-4.31, -0.03, 29.2], [-2.9, -2.62, 29.29], [-5.73, -17.23, 29.29], [-2.16, -1.27, 27.15], [-7.96, -16.05, 27.14], [-9.33, -3.79, 27.14], [-2.15, -3.74, 25.0], [-3.63, -1.32, 25.0], [-0.68, -1.21, 25.0], [-4.32, -0.03, 22.86], [-2.95, -2.5, 22.86], [-1.35, -0.03, 22.86], [-2.16, -1.26, 20.71], [-7.95, -16.06, 20.71], [-9.35, -3.8, 20.72], [-2.16, -3.75, 18.62], [-3.66, -1.24, 18.59], [-0.65, -1.26, 18.6], [-8.64, -2.5, 29.2], [-7.22, -5.09, 29.29], [-5.73, -2.4, 29.29], [-6.48, -3.74, 27.15], [-7.96, -1.22, 27.14], [-5.0, -6.26, 27.14], [-6.48, -6.21, 25.0], [-7.95, -3.8, 25.0], [-5.01, -3.69, 25.0], [-8.65, -2.51, 22.85], [-7.29, -4.98, 22.86], [-5.67, -2.5, 22.87], [-6.48, -3.74, 20.74], [-7.94, -1.2, 20.72], [-5.03, -6.25, 20.7], [-6.48, -6.22, 18.55], [-7.98, -3.68, 18.64], [-4.99, -3.7, 18.64], [-8.64, -7.45, 29.2], [-7.22, -10.04, 29.29], [-5.73, -7.34, 29.29], [-6.48, -8.69, 27.15], [-7.96, -6.16, 27.14], [-5.0, -11.21, 27.14], [-6.48, -11.16, 25.0], [-7.95, -8.74, 25.0], [-5.01, -8.63, 25.0], [-8.65, -7.45, 22.84], [-7.3, -9.93, 22.87], [-5.66, -7.44, 22.87], [-6.48, -8.68, 20.75], [-7.92, -6.16, 20.71], [-5.05, -11.2, 20.7], [-6.48, -11.14, 18.55], [-7.96, -8.67, 18.67], [-5.0, -8.69, 18.67], [-4.31, -4.98, 29.2], [-2.9, -7.56, 29.29], [-1.4, -4.87, 29.29], [-2.16, -6.21, 27.15], [-3.63, -3.69, 27.14], [-9.33, -8.74, 27.14], [-10.81, -8.69, 25.0], [-3.63, -6.27, 25.0], [-9.34, -6.16, 25.0], [-4.31, -4.98, 22.85], [-2.94, -7.44, 22.84], [-1.36, -4.99, 22.85], [-2.16, -6.2, 20.66], [-3.61, -3.68, 20.72], [-9.38, -8.75, 20.69], [-10.81, -8.68, 18.52], [-3.72, -6.16, 18.56], [-9.25, -6.18, 18.57], [-8.64, -12.4, 29.2], [-7.22, -14.98, 29.29], [-5.73, -12.29, 29.29], [-6.48, -13.63, 27.15], [-7.96, -11.11, 27.14], [-5.0, -16.16, 27.14], [-6.48, -16.1, 25.0], [-7.95, -13.69, 25.0], [-5.01, -13.58, 25.0], [-8.65, -12.39, 22.85], [-7.29, -14.87, 22.86], [-5.67, -12.39, 22.86], [-6.49, -13.62, 20.74], [-7.93, -11.11, 20.7], [-5.03, -16.16, 20.72], [-6.48, -16.11, 18.62], [-7.98, -13.66, 18.64], [-4.99, -13.68, 18.64], [-4.31, -9.92, 29.2], [-11.55, -12.51, 29.29], [-10.06, -9.82, 29.29], [-10.81, -11.16, 27.15], [-3.63, -8.64, 27.14], [-9.33, -13.68, 27.14], [-10.81, -13.63, 25.0], [-3.63, -11.21, 25.0], [-9.34, -11.11, 25.0], [-4.31, -9.92, 22.84], [-11.6, -12.38, 22.85], [-10.02, -9.93, 22.85], [-10.8, -11.16, 20.66], [-3.57, -8.62, 20.69], [-9.35, -13.68, 20.71], [-10.81, -13.61, 18.62], [-3.71, -11.19, 18.56], [-9.25, -11.2, 18.56], [-4.31, -14.87, 29.2], [-7.22, -0.14, 29.29], [-10.06, -14.76, 29.29], [-10.81, -16.1, 27.15], [-3.63, -13.58, 27.14], [-5.0, -1.32, 27.14], [-6.48, -1.27, 25.0], [-12.28, -16.16, 25.0], [-9.34, -16.05, 25.0], [-4.32, -14.86, 22.85], [-7.28, -0.03, 22.86], [-10.01, -14.87, 22.87], [-10.8, -16.1, 20.71], [-3.61, -13.57, 20.72], [-5.01, -1.3, 20.71], [-6.48, -1.25, 18.62], [-12.31, -16.1, 18.6], [-9.31, -16.12, 18.6]], "relaxed_positions_A": [[-6.5, -10.81, 6.82], [-8.66, -12.97, 6.55], [-8.66, -12.98, 9.73], [-6.49, -10.81, 9.82], [-6.49, -10.81, 12.78], [-8.67, -12.98, 12.81], [-8.6, -12.86, 15.88], [-6.49, -10.79, 15.7], [-6.5, -6.48, 6.82], [-8.66, -8.65, 6.55], [-8.66, -8.65, 9.73], [-6.49, -6.48, 9.82], [-6.49, -6.48, 12.78], [-8.68, -8.65, 12.82], [-8.56, -8.64, 15.92], [-6.48, -6.51, 15.69], [-6.5, -2.15, 6.82], [-8.66, -4.32, 6.55], [-8.66, -4.32, 9.73], [-6.49, -2.16, 9.82], [-6.49, -2.15, 12.85], [-8.67, -4.32, 12.82], [-8.59, -4.43, 15.91], [-6.48, -2.17, 15.84], [-10.82, -10.81, 6.82], [-4.33, -12.97, 6.55], [-4.33, -12.98, 9.73], [-10.82, -10.81, 9.82], [-10.82, -10.81, 12.85], [-4.31, -12.98, 12.82], [-4.37, -12.85, 15.92], [-10.8, -10.74, 16.15], [-2.17, -6.48, 6.82], [-4.33, -8.65, 6.55], [-4.33, -8.65, 9.73], [-2.17, -6.48, 9.82], [-2.16, -6.48, 12.85], [-4.3, -8.65, 12.82], [-4.41, -8.64, 15.92], [-2.17, -6.52, 16.18], [-2.17, -2.15, 6.82], [-4.33, -4.32, 6.55], [-4.33, -4.32, 9.73], [-2.17, -2.16, 9.82], [-2.16, -2.15, 12.89], [-4.31, -4.32, 12.81], [-4.39, -4.42, 15.88], [-2.16, -2.25, 16.04], [-6.5, -15.14, 6.82], [-8.66, -17.3, 6.55], [-8.66, -17.3, 9.73], [-6.49, -15.14, 9.82], [-6.48, -15.14, 12.86], [-8.65, -17.3, 12.82], [-4.32, -0.01, 15.9], [-6.49, -15.12, 15.87], [-10.82, -15.14, 6.82], [-4.33, -17.3, 6.55], [-4.33, -17.3, 9.73], [-10.82, -15.14, 9.82], [-10.82, -15.15, 12.89], [-4.33, -17.3, 12.84], [-8.65, -0.0, 15.95], [-10.8, -15.07, 16.04], [-4.31, -0.03, 29.17], [-2.9, -2.62, 29.25], [-5.73, -17.23, 29.25], [-2.16, -1.27, 27.12], [-7.96, -16.05, 27.11], [-9.33, -3.79, 27.11], [-2.16, -3.74, 24.97], [-3.63, -1.32, 24.96], [-0.68, -1.21, 24.97], [-4.32, -0.03, 22.8], [-2.96, -2.51, 22.8], [-1.34, -0.03, 22.79], [-2.16, -1.27, 20.62], [-7.96, -16.06, 20.63], [-9.35, -3.82, 20.62], [-2.16, -3.85, 18.51], [-3.67, -1.25, 18.46], [-0.66, -1.31, 18.45], [-8.64, -2.5, 29.17], [-7.22, -5.09, 29.25], [-5.73, -2.4, 29.25], [-6.48, -3.74, 27.12], [-7.96, -1.22, 27.11], [-5.0, -6.26, 27.11], [-6.48, -6.21, 24.97], [-7.96, -3.8, 24.96], [-5.01, -3.69, 24.97], [-8.64, -2.51, 22.79], [-7.31, -4.98, 22.81], [-5.66, -2.5, 22.8], [-6.49, -3.72, 20.65], [-7.96, -1.18, 20.62], [-5.06, -6.28, 20.66], [-6.48, -6.23, 18.49], [-7.99, -3.69, 18.53], [-4.97, -3.75, 18.53], [-8.64, -7.45, 29.17], [-7.22, -10.03, 29.25], [-5.73, -7.34, 29.25], [-6.48, -8.69, 27.12], [-7.96, -6.16, 27.11], [-5.0, -11.21, 27.11], [-6.48, -11.16, 24.97], [-7.96, -8.74, 24.96], [-5.01, -8.63, 24.97], [-8.65, -7.46, 22.8], [-7.32, -9.93, 22.82], [-5.65, -7.44, 22.82], [-6.48, -8.69, 20.7], [-7.91, -6.14, 20.66], [-5.05, -11.23, 20.65], [-6.49, -11.13, 18.49], [-7.99, -8.66, 18.61], [-4.97, -8.71, 18.61], [-4.31, -4.98, 29.17], [-2.9, -7.56, 29.25], [-1.4, -4.87, 29.25], [-2.16, -6.21, 27.12], [-3.63, -3.69, 27.11], [-9.33, -8.74, 27.11], [-10.81, -8.69, 24.97], [-3.63, -6.27, 24.96], [-9.34, -6.16, 24.97], [-4.31, -4.97, 22.79], [-2.96, -7.44, 22.8], [-1.34, -4.98, 22.8], [-2.16, -6.21, 20.62], [-3.62, -3.68, 20.62], [-9.37, -8.77, 20.64], [-10.81, -8.67, 18.5], [-3.77, -6.21, 18.52], [-9.21, -6.24, 18.51], [-8.64, -12.4, 29.17], [-7.22, -14.98, 29.25], [-5.73, -12.29, 29.25], [-6.48, -13.63, 27.12], [-7.96, -11.11, 27.11], [-5.0, -16.16, 27.11], [-6.48, -16.1, 24.97], [-7.96, -13.69, 24.96], [-5.01, -13.58, 24.97], [-8.66, -12.4, 22.79], [-7.3, -14.87, 22.8], [-5.66, -12.39, 22.81], [-6.48, -13.65, 20.64], [-7.91, -11.09, 20.66], [-5.0, -16.19, 20.63], [-6.49, -16.14, 18.54], [-7.99, -13.63, 18.51], [-4.98, -13.69, 18.52], [-4.31, -9.92, 29.17], [-11.55, -12.51, 29.25], [-10.06, -9.82, 29.25], [-10.81, -11.16, 27.12], [-3.63, -8.64, 27.11], [-9.33, -13.68, 27.11], [-10.81, -13.63, 24.97], [-3.63, -11.21, 24.96], [-9.34, -11.1, 24.97], [-4.32, -9.92, 22.8], [-11.62, -12.39, 22.79], [-10.0, -9.93, 22.8], [-10.8, -11.17, 20.61], [-3.6, -8.6, 20.64], [-9.34, -13.69, 20.62], [-10.81, -13.54, 18.52], [-3.74, -11.13, 18.49], [-9.21, -11.17, 18.5], [-4.31, -14.87, 29.17], [-7.22, -0.14, 29.25], [-10.06, -14.76, 29.25], [-10.81, -16.1, 27.12], [-3.63, -13.58, 27.11], [-5.0, -1.32, 27.11], [-6.48, -1.27, 24.97], [-12.28, -16.16, 24.96], [-9.34, -16.05, 24.97], [-4.32, -14.86, 22.79], [-7.3, -0.03, 22.79], [-10.0, -14.86, 22.8], [-10.8, -16.1, 20.62], [-3.62, -13.55, 20.62], [-5.01, -1.32, 20.63], [-6.48, -1.24, 18.53], [-12.3, -16.06, 18.45], [-9.3, -16.11, 18.46]], "largest_force_eV_per_A": 0.055}, "notes_on_the_results": {"warnings": ["ErSb has few states at its Fermi level, which its faces, strain or doping can therefore move, and it's calculated without spin–orbit coupling."]}, "run_times": ["structure search with the learned potential PET-MAD and D3 (190 atoms): 193 s on 16 vCPUs (AMD EPYC).", "r²SCAN+rVV10 relaxation of a slab in our DFT code, 3 runs (64 to 190 atoms): 69 to 770 s each on 16 vCPUs (Intel Xeon).", "r²SCAN+rVV10 single point of a slab in our DFT code (190 atoms): 906 s on 60 vCPUs (Intel Xeon).", "r²SCAN+rVV10 single point of a slab in our DFT code, 2 runs (64 to 126 atoms): 85 to 310 s each on 16 vCPUs (Intel Xeon)."]}